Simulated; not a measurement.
{"formula": "CuFeS2", "space_group": "I-42d", "property": "relaxed structure and ground state", "method": {"name": "rev-vdW-DF2", "program": "VASP 6.6.1", "in_general": "The crystal is relaxed with density functional theory in VASP, a plane-wave PAW code, using rev-vdW-DF2, a nonlocal van der Waals functional, with spin. DFT starts from a learned potential's guess (PET-MAD or PET-OMat) where that lies near the starting structure, and from the starting structure too where the guess goes far. A few collinear magnetic orders are tried wherever a moment survives, and the relaxation keeps the starting symmetry unless such an order lowers it. All this is at 0 K, for perfectly ordered crystals, without zero-point energy, spin–orbit coupling or a Hubbard U. VASP gives the energies, forces and stresses, and our own optimiser moves the atoms and the cell, with the stress corrected for the finite cutoff.", "caveats": ["This functional's exchange is a GGA's, which makes a magnetic insulator's gap far too narrow, or closes it. In our test rev-vdW-DF2 gave NiCl₂ 1.0 eV, where HSE06 gave 4.2.", "The ground state's runs didn't search the filling of the open d or f shell, so a state of lower energy, perhaps with a gap, may have been missed."]}, "notes": ["This functional's exchange is a GGA's, which makes a magnetic insulator's gap far too narrow, or closes it. In our test rev-vdW-DF2 gave NiCl₂ 1.0 eV, where HSE06 gave 4.2."], "structure": {"cell": {"a": 5.227, "c": 10.305}, "sites": [["Cu", "4a", 0, 0, 0], ["Fe", "4b", 0, 0, 0.5], ["S", "8d", 0.2606, 0.25, 0.125]], "relaxed_in": "rev-vdW-DF2", "starting_structure": "a measured one from the Crystallography Open Database", "before_relaxation": {"space_group": "I-42d", "cell": {"a": 5.289, "c": 10.422}, "sites": [["Cu", "4a", 0, 0, 0], ["Fe", "4b", 0, 0, 0.5], ["S", "8d", 0.2574, 0.25, 0.125]]}}, "values": {"volume_Å3_per_atom": 17.6, "density_g_per_cm3": 4.33, "formation_energy_eV_per_atom": -0.407, "band_gap_eV": 0.0, "magnetic_order": "antiferromagnetic", "net_spin_moment_μB_per_formula_unit": 0.0, "largest_atomic_spin_moment_μB": 2.85}, "measured": ["Measured at an unlisted temperature: a = 5.289 Å and c = 10.422 Å (Elliot, Acta Crystallographica B, 2010; COD 2104742). The relaxed volume is 3.4% smaller. In the measured cell, the relaxed fractional coordinates put every atom within 0.02 Å of its measured place."], "notes_on_the_results": {"notes": ["Relaxed CuFeS₂: space group I-42d, 8 atoms in the primitive cell, 17.60 Å³ per atom, 4.33 g/cm³", "Neighbours: Cu has 4 S at 2.29 Å [CuS₄ tetrahedron]. Fe has 4 S at 2.22 Å [FeS₄ tetrahedron]. S has 2 Fe at 2.22 Å and 2 Cu at 2.29 Å. The shortest Cu–Cu distance is 3.67 Å, Cu–Fe 3.67 Å and Fe–Fe 3.67 Å.", "Formation energy: −0.407 eV per atom, from fcc Cu (space group Fm-3m), ferromagnetic bcc Fe (space group Im-3m) and orthorhombic S₈ (space group Fddd).", "Magnetism: antiferromagnetic, with no net moment. Spins are opposed in all of the Fe–Fe pairs at 3.67 Å and in none at 5.23 Å. The spins form alternating (001) layers, 2.6 Å apart. The moments within atomic spheres, whose radii are about 0.4 of each atom's shortest bond and so grow with it, are Fe ±2.85 μB.", "This is the lowest state found from 17 collinear starts. On the structure relaxed from parallel spins, rougher runs with fewer k-points give the states these energies in meV per Fe, by the share of Fe–Fe pairs that are opposed: this order (all at 3.64 Å and none at 5.23 Å), −386; 3/4 at 3.64 Å and half at 5.23 Å, −301; half at 3.64 Å and all at 5.23 Å, −177; half at 3.64 Å and none at 5.23 Å, −169; parallel, 0. With each relaxed and with the full k-points, this state lies 389 meV per Fe below parallel spins. The list leaves out further states, from −69 up.", "Band gap (rev-vdW-DF2): none, as the valence and conduction bands overlap, by at least 0.08 eV. The density of states at the Fermi level, averaged over about 0.1 eV, is 0.18 per eV per atom."]}, "run_times": {"this_calculation": ["VASP, rev-vdW-DF2 single point, 18 runs (8 atoms): from 33 s (32 k-points, spin-polarised, light settings) to 4.9 min (400 k-points, spin-polarised) on 16 vCPUs, summing to 29 min.", "VASP, rev-vdW-DF2 single point, 7 runs (16 atoms, spin-polarised, light settings): from 98 s to 7.3 min (both of those: 108 k-points) on 32 vCPUs, summing to 23 min.", "The learned potential PET-OMat, finite-difference Hessian to precondition DFT's relaxation, 6 runs: from 7 s to 9 s (both of those: 8 atoms) on 4 vCPUs (Intel Xeon), summing to 51 s.", "VASP, rev-vdW-DF2 relaxation, 5 runs (8 atoms, spin-polarised): from 5.2 min (128 k-points, 4 steps) to 10 min (128 k-points, 5 steps) on 16 vCPUs, summing to 39 min.", "VASP, rev-vdW-DF2 relaxation (16 atoms, 72 k-points, spin-polarised, 5 steps): 10 min on 32 vCPUs (AMD EPYC).", "VASP, rev-vdW-DF2 single point with band energies (8 atoms, 400 k-points, bands at 554 k-points, spin-polarised): 21 min on 16 vCPUs (Intel Xeon).", "Together these used 42 vCPU-hours."]}}